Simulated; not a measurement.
{"material": "amorphous Si₀.₆Sc₀.₄O₁.₈ on GaN", "family": "amorphous insulators on GaN and silicon carbide", "design": {"channel": "GaN", "host": "Si", "guest": "Sc", "share": 0.4, "nitrogen": 0}, "what": "one periodic stack of amorphous Si₀.₆Sc₀.₄O₁.₈ and GaN(0001), with two interfaces", "formula": "Ga120Sc16H18N120O81Si24", "method": "Quenched from the melt with the learned potential PET-MAD, and partly relaxed in r²SCAN with the channel's inner planes held. The barriers use this stack's line-up, HSE06 edges for the channel, and dielectric-dependent PBE0 edges for the vibrating glass. The channel is two mirrored halves, whose backs are capped with hydrogen and face each other across a gap.", "check_against_measurements": {"summary": "Barriers for holes were compared with 18 photoemission values from three groups, mostly of simple oxides on GaN. A change of insulator within one group's values was 0.63 eV off, against 1.03 eV for predicting no change, but among the metal oxides alone it was hardly better than predicting no change. Barriers for electrons failed the same check (1.6 eV off, no better than no change), and oxynitrides, the interface's own dipole and the other properties are unchecked.", "properties": {"barrier for holes": {"bar": "missed, with an error in a change of 0.63 eV, where 0.5 was allowed and predicting no change gives 1.03", "least_change_taken_as_resolved": "0.65 eV"}}, "failed": {"barrier for electrons": "an error in a change of 1.63 eV, against a bar of 0.50 and 1.60 for predicting no change"}}, "known_limit": "Against 12 measured cases on GaN and SiC, ten of this method's conduction edges were within about 0.8 eV, as often high as low. MgO's was about 3 eV too low, and that of an oxide of Al and Ti 1.5 eV too high. So a change in the barrier for electrons between insulators was no better than predicting none.", "caveats": ["By our own rule, a cell is partly crystallised if its cations' strongest Bragg peak is over half a perfect crystal's. Glassy ones have 0.15 to 0.4 of it, and some lie between.", "The hybrid's gaps of these glasses can miss those of real films by about 2 eV either way. Silica's is 9.9 eV against a measured 8.9 (Afanas'ev and Stesmans, 2000), and MgO's barriers on GaN are 2.3 eV for holes and 0.1 for electrons, against a measured 1.2 and 2.8 (Supardan and colleagues, 2019)."], "against_photoemission": "This very pair wasn't compared. In the check's SiO₂ on GaN, the barrier for holes is within 0.1 eV of the median of 2 series of measurements (whose values span 1.2 eV). This design may miss by another amount.", "quench_ps": 13.8, "partly_crystallised": false, "strongest_bragg_peak_of_the_cations": 0.21, "barriers_ev": {"electrons": 3.168, "holes": 1.53}, "r2scan_gap_at_one_k_point_ev": 2.209, "largest_force_left_ev_angstrom": 0.088, "structure_from_learned_potential": {"lattice_angstrom": [[9.567, 5.524, 0.0], [-9.567, 5.524, 0.0], [0.0, 0.0, 45.553]], "sites_fractional": [["Ga", 0.0013, 0.5029, 0.6173], ["Ga", 0.1652, 0.8358, 0.615], ["Ga", 0.9927, 0.9966, 0.6115], ["Ga", 0.1595, 0.32, 0.6187], ["Ga", 0.3314, 0.6663, 0.6173], ["Ga", 0.3355, 0.1678, 0.6132], ["Ga", 0.4989, 0.4988, 0.6195], ["Ga", 0.6686, 0.8407, 0.6175], ["Ga", 0.4963, 0.999, 0.6105], ["Ga", 0.6645, 0.3374, 0.6167], ["Ga", 0.844, 0.6707, 0.6181], ["Ga", 0.8273, 0.1662, 0.6143], ["N", 0.1659, 0.668, 0.6025], ["N", 0.3312, 0.9995, 0.5993], ["N", 0.166, 0.1645, 0.6012], ["N", 0.3282, 0.4937, 0.6052], ["N", 0.4964, 0.8291, 0.6014], ["N", 0.5002, 0.3384, 0.6013], ["N", 0.6695, 0.6693, 0.6059], ["N", 0.8262, 0.0023, 0.5994], ["N", 0.6634, 0.1708, 0.6009], ["N", 0.835, 0.4992, 0.6023], ["N", 0.0014, 0.8349, 0.5998], ["N", 0.9997, 0.3318, 0.6034], ["Ga", 0.1666, 0.6667, 0.5594], ["Ga", 0.3322, 0.9996, 0.5575], ["Ga", 0.1668, 0.1672, 0.5585], ["Ga", 0.3328, 0.4985, 0.5606], ["Ga", 0.4996, 0.8315, 0.5587], ["Ga", 0.501, 0.3349, 0.559], ["Ga", 0.6675, 0.667, 0.5608], ["Ga", 0.8314, 0.9999, 0.5578], ["Ga", 0.667, 0.1685, 0.5583], ["Ga", 0.834, 0.5, 0.5596], ["Ga", 0.0001, 0.8327, 0.5581], ["Ga", 0.0007, 0.3335, 0.5597], ["N", 0.0, 0.5, 0.5449], ["N", 0.1667, 0.8333, 0.5449], ["N", 0.0, 0.0, 0.5449], ["N", 0.1667, 0.3333, 0.5449], ["N", 0.3333, 0.6667, 0.5449], ["N", 0.3333, 0.1667, 0.5449], ["N", 0.5, 0.5, 0.5449], ["N", 0.6667, 0.8333, 0.5449], ["N", 0.5, 0.0, 0.5449], ["N", 0.6667, 0.3333, 0.5449], ["N", 0.8333, 0.6667, 0.5449], ["N", 0.8333, 0.1667, 0.5449], ["Ga", 0.0, 0.5, 0.5019], ["Ga", 0.1667, 0.8333, 0.5019], ["Ga", 0.0, 0.0, 0.5019], ["Ga", 0.1667, 0.3333, 0.5019], ["Ga", 0.3333, 0.6667, 0.5019], ["Ga", 0.3333, 0.1667, 0.5019], ["Ga", 0.5, 0.5, 0.5019], ["Ga", 0.6667, 0.8333, 0.5019], ["Ga", 0.5, 0.0, 0.5019], ["Ga", 0.6667, 0.3333, 0.5019], ["Ga", 0.8333, 0.6667, 0.5019], ["Ga", 0.8333, 0.1667, 0.5019], ["N", 0.1667, 0.6667, 0.4879], ["N", 0.3333, 1.0, 0.4879], ["N", 0.1667, 0.1667, 0.4879], ["N", 0.3333, 0.5, 0.4879], ["N", 0.5, 0.8333, 0.4879], ["N", 0.5, 0.3333, 0.4879], ["N", 0.6667, 0.6667, 0.4879], ["N", 0.8333, 1.0, 0.4879], ["N", 0.6667, 0.1667, 0.4879], ["N", 0.8333, 0.5, 0.4879], ["N", 0.0, 0.8333, 0.4879], ["N", 1.0, 0.3333, 0.4879], ["Ga", 0.1667, 0.6667, 0.4449], ["Ga", 0.3333, 1.0, 0.4449], ["Ga", 0.1667, 0.1667, 0.4449], ["Ga", 0.3333, 0.5, 0.4449], ["Ga", 0.5, 0.8333, 0.4449], ["Ga", 0.5, 0.3333, 0.4449], ["Ga", 0.6667, 0.6667, 0.4449], ["Ga", 0.8333, 1.0, 0.4449], ["Ga", 0.6667, 0.1667, 0.4449], ["Ga", 0.8333, 0.5, 0.4449], ["Ga", 0.0, 0.8333, 0.4449], ["Ga", 1.0, 0.3333, 0.4449], ["N", 0.0, 0.5, 0.4308], ["N", 0.1667, 0.8333, 0.4308], ["N", 0.0, 0.0, 0.4308], ["N", 0.1667, 0.3333, 0.4308], ["N", 0.3333, 0.6667, 0.4308], ["N", 0.3333, 0.1667, 0.4308], ["N", 0.5, 0.5, 0.4308], ["N", 0.6667, 0.8333, 0.4308], ["N", 0.5, 0.0, 0.4308], ["N", 0.6667, 0.3333, 0.4308], ["N", 0.8333, 0.6667, 0.4308], ["N", 0.8333, 0.1667, 0.4308], ["Ga", 0.0, 0.5, 0.3879], ["Ga", 0.1667, 0.8333, 0.3879], ["Ga", 0.0, 0.0, 0.3879], ["Ga", 0.1667, 0.3333, 0.3879], ["Ga", 0.3333, 0.6667, 0.3879], ["Ga", 0.3333, 0.1667, 0.3879], ["Ga", 0.5, 0.5, 0.3879], ["Ga", 0.6667, 0.8333, 0.3879], ["Ga", 0.5, 0.0, 0.3879], ["Ga", 0.6667, 0.3333, 0.3879], ["Ga", 0.8333, 0.6667, 0.3879], ["Ga", 0.8333, 0.1667, 0.3879], ["N", 0.1667, 0.6667, 0.3738], ["N", 0.3333, 1.0, 0.3738], ["N", 0.1667, 0.1667, 0.3738], ["N", 0.3333, 0.5, 0.3738], ["N", 0.5, 0.8333, 0.3738], ["N", 0.5, 0.3333, 0.3738], ["N", 0.6667, 0.6667, 0.3738], ["N", 0.8333, 1.0, 0.3738], ["N", 0.6667, 0.1667, 0.3738], ["N", 0.8333, 0.5, 0.3738], ["N", 0.0, 0.8333, 0.3738], ["N", 1.0, 0.3333, 0.3738], ["H", 0.3333, 1.0, 0.3514], ["H", 0.1667, 0.1667, 0.3514], ["H", 0.3333, 0.5, 0.3514], ["H", 0.5, 0.8333, 0.3514], ["H", 0.6667, 0.6667, 0.3514], ["H", 0.6667, 0.1667, 0.3514], ["H", 0.8333, 0.5, 0.3514], ["H", 0.0, 0.8333, 0.3514], ["H", 1.0, 0.3333, 0.3514], ["Ga", 0.0018, 0.4999, 0.003], ["Ga", 0.1717, 0.8293, 0.9992], ["Ga", 0.0028, 0.9936, 0.0007], ["Ga", 0.1731, 0.3347, 0.9998], ["Ga", 0.335, 0.6637, 0.0027], ["Ga", 0.3364, 0.1625, 0.997], ["Ga", 0.505, 0.5027, 0.0003], ["Ga", 0.6635, 0.8333, 0.9998], ["Ga", 0.5058, 0.0041, 0.0007], ["Ga", 0.6747, 0.3348, 0.9993], ["Ga", 0.8366, 0.6673, 0.0014], ["Ga", 0.8396, 0.1709, 0.0006], ["N", 0.169, 0.6648, 0.0151], ["N", 0.3355, 0.9983, 0.0134], ["N", 0.1695, 0.1655, 0.0125], ["N", 0.3363, 0.4982, 0.0153], ["N", 0.4975, 0.8331, 0.0151], ["N", 0.5033, 0.3318, 0.0118], ["N", 0.6695, 0.67, 0.0142], ["N", 0.8363, 0.9997, 0.0128], ["N", 0.6717, 0.168, 0.0149], ["N", 0.8367, 0.5019, 0.0154], ["N", 0.0077, 0.8316, 0.0148], ["N", 0.0091, 0.3362, 0.0149], ["Ga", 0.167, 0.667, 0.0577], ["Ga", 0.3334, 0.9999, 0.0564], ["Ga", 0.1676, 0.1667, 0.0563], ["Ga", 0.3334, 0.4993, 0.0576], ["Ga", 0.4998, 0.8337, 0.0575], ["Ga", 0.5003, 0.3325, 0.0559], ["Ga", 0.6669, 0.6674, 0.057], ["Ga", 0.8336, 0.9998, 0.0565], ["Ga", 0.6673, 0.1672, 0.0572], ["Ga", 0.8332, 0.5, 0.0576], ["Ga", 0.0014, 0.833, 0.0572], ["Ga", 0.0017, 0.3336, 0.0575], ["N", 0.0, 0.5, 0.0711], ["N", 0.1667, 0.8333, 0.0711], ["N", 0.0, 0.0, 0.0711], ["N", 0.1667, 0.3333, 0.0711], ["N", 0.3333, 0.6667, 0.0711], ["N", 0.3333, 0.1667, 0.0711], ["N", 0.5, 0.5, 0.0711], ["N", 0.6667, 0.8333, 0.0711], ["N", 0.5, 0.0, 0.0711], ["N", 0.6667, 0.3333, 0.0711], ["N", 0.8333, 0.6667, 0.0711], ["N", 0.8333, 0.1667, 0.0711], ["Ga", 0.0, 0.5, 0.114], ["Ga", 0.1667, 0.8333, 0.114], ["Ga", 0.0, 0.0, 0.114], ["Ga", 0.1667, 0.3333, 0.114], ["Ga", 0.3333, 0.6667, 0.114], ["Ga", 0.3333, 0.1667, 0.114], ["Ga", 0.5, 0.5, 0.114], ["Ga", 0.6667, 0.8333, 0.114], ["Ga", 0.5, 0.0, 0.114], ["Ga", 0.6667, 0.3333, 0.114], ["Ga", 0.8333, 0.6667, 0.114], ["Ga", 0.8333, 0.1667, 0.114], ["N", 0.1667, 0.6667, 0.1281], ["N", 0.3333, 1.0, 0.1281], ["N", 0.1667, 0.1667, 0.1281], ["N", 0.3333, 0.5, 0.1281], ["N", 0.5, 0.8333, 0.1281], ["N", 0.5, 0.3333, 0.1281], ["N", 0.6667, 0.6667, 0.1281], ["N", 0.8333, 1.0, 0.1281], ["N", 0.6667, 0.1667, 0.1281], ["N", 0.8333, 0.5, 0.1281], ["N", 0.0, 0.8333, 0.1281], ["N", 1.0, 0.3333, 0.1281], ["Ga", 0.1667, 0.6667, 0.171], ["Ga", 0.3333, 1.0, 0.171], ["Ga", 0.1667, 0.1667, 0.171], ["Ga", 0.3333, 0.5, 0.171], ["Ga", 0.5, 0.8333, 0.171], ["Ga", 0.5, 0.3333, 0.171], ["Ga", 0.6667, 0.6667, 0.171], ["Ga", 0.8333, 1.0, 0.171], ["Ga", 0.6667, 0.1667, 0.171], ["Ga", 0.8333, 0.5, 0.171], ["Ga", 0.0, 0.8333, 0.171], ["Ga", 1.0, 0.3333, 0.171], ["N", 0.0, 0.5, 0.1851], ["N", 0.1667, 0.8333, 0.1851], ["N", 0.0, 0.0, 0.1851], ["N", 0.1667, 0.3333, 0.1851], ["N", 0.3333, 0.6667, 0.1851], ["N", 0.3333, 0.1667, 0.1851], ["N", 0.5, 0.5, 0.1851], ["N", 0.6667, 0.8333, 0.1851], ["N", 0.5, 0.0, 0.1851], ["N", 0.6667, 0.3333, 0.1851], ["N", 0.8333, 0.6667, 0.1851], ["N", 0.8333, 0.1667, 0.1851], ["Ga", 0.0, 0.5, 0.2281], ["Ga", 0.1667, 0.8333, 0.2281], ["Ga", 0.0, 0.0, 0.2281], ["Ga", 0.1667, 0.3333, 0.2281], ["Ga", 0.3333, 0.6667, 0.2281], ["Ga", 0.3333, 0.1667, 0.2281], ["Ga", 0.5, 0.5, 0.2281], ["Ga", 0.6667, 0.8333, 0.2281], ["Ga", 0.5, 0.0, 0.2281], ["Ga", 0.6667, 0.3333, 0.2281], ["Ga", 0.8333, 0.6667, 0.2281], ["Ga", 0.8333, 0.1667, 0.2281], ["N", 0.1667, 0.6667, 0.2421], ["N", 0.3333, 1.0, 0.2421], ["N", 0.1667, 0.1667, 0.2421], ["N", 0.3333, 0.5, 0.2421], ["N", 0.5, 0.8333, 0.2421], ["N", 0.5, 0.3333, 0.2421], ["N", 0.6667, 0.6667, 0.2421], ["N", 0.8333, 1.0, 0.2421], ["N", 0.6667, 0.1667, 0.2421], ["N", 0.8333, 0.5, 0.2421], ["N", 0.0, 0.8333, 0.2421], ["N", 1.0, 0.3333, 0.2421], ["H", 0.3333, 1.0, 0.2645], ["H", 0.1667, 0.1667, 0.2645], ["H", 0.3333, 0.5, 0.2645], ["H", 0.5, 0.8333, 0.2645], ["H", 0.6667, 0.6667, 0.2645], ["H", 0.6667, 0.1667, 0.2645], ["H", 0.8333, 0.5, 0.2645], ["H", 0.0, 0.8333, 0.2645], ["H", 1.0, 0.3333, 0.2645], ["O", 0.9477, 0.6868, 0.7237], ["Si", 0.5939, 0.4253, 0.6782], ["O", 0.5056, 0.1557, 0.9034], ["O", 0.0028, 0.7954, 0.9158], ["O", 0.6441, 0.2426, 0.742], ["O", 0.5696, 0.6238, 0.8697], ["O", 0.7547, 0.1299, 0.8517], ["O", 0.8332, 0.8166, 0.703], ["O", 0.8523, 0.8053, 0.811], ["O", 0.4796, 0.313, 0.7011], ["O", 0.4782, 0.6719, 0.7813], ["O", 0.353, 0.9333, 0.7562], ["O", 0.6589, 0.8669, 0.8241], ["Sc", 0.3494, 0.0008, 0.9284], ["O", 0.8061, 0.968, 0.7612], ["Si", 0.1095, 0.8923, 0.8895], ["O", 0.1925, 0.0487, 0.9046], ["O", 0.6273, 0.0127, 0.7019], ["Si", 0.4303, 0.4917, 0.8815], ["O", 0.9345, 0.1064, 0.6981], ["O", 0.3119, 0.1238, 0.9575], ["Si", 0.8602, 0.3491, 0.9474], ["O", 0.5405, 0.0278, 0.8134], ["O", 0.4871, 0.5325, 0.9616], ["Si", 0.9148, 0.129, 0.7717], ["Si", 0.7246, 0.4112, 0.8329], ["Sc", 0.4488, 0.1797, 0.7333], ["O", 0.3872, 0.159, 0.8517], ["O", 0.668, 0.3692, 0.6562], ["O", 0.8459, 0.6844, 0.9621], ["O", 0.7022, 0.5445, 0.7], ["Sc", 0.3297, 0.7557, 0.883], ["Sc", 0.1486, 0.1459, 0.9354], ["O", 0.7031, 0.022, 0.9174], ["Sc", 0.9907, 0.7549, 0.8213], ["O", 0.5257, 0.029, 0.9599], ["O", 0.7208, 0.6786, 0.7519], ["Si", 0.4301, 0.6388, 0.7466], ["O", 0.8936, 0.4526, 0.7645], ["Sc", 0.7513, 0.9294, 0.7169], ["O", 0.2234, 0.9329, 0.8087], ["Si", 0.8117, 0.3202, 0.743], ["O", 0.1224, 0.953, 0.7565], ["Sc", 0.7031, 0.7879, 0.7845], ["O", 0.8902, 0.1651, 0.8045], ["O", 0.3744, 0.0149, 0.7014], ["Si", 0.8329, 0.9875, 0.9079], ["Si", 0.162, 0.6384, 0.9447], ["O", 0.1935, 0.7882, 0.9593], ["Si", 0.7924, 0.6745, 0.7216], ["O", 0.8746, 0.2245, 0.9624], ["Si", 0.4877, 0.2504, 0.8772], ["O", 0.3607, 0.1582, 0.6526], ["O", 0.0168, 0.9646, 0.9603], ["Si", 0.1899, 0.1254, 0.7577], ["O", 0.7312, 0.3588, 0.9612], ["O", 0.2432, 0.2052, 0.7269], ["O", 0.021, 0.848, 0.8596], ["O", 0.1196, 0.0133, 0.6873], ["Sc", 0.9657, 0.3026, 0.6847], ["O", 0.7878, 0.1678, 0.6555], ["O", 0.2878, 0.6087, 0.9609], ["O", 0.2202, 0.8778, 0.6547], ["Si", 0.6098, 0.9737, 0.8371], ["Sc", 0.2895, 0.6605, 0.796], ["O", 0.5951, 0.3321, 0.8114], ["Sc", 0.0439, 0.5889, 0.74], ["O", 0.1184, 0.7173, 0.7785], ["O", 0.4299, 0.8503, 0.922], ["O", 0.5002, 0.0197, 0.653], ["O", 0.1231, 0.2458, 0.6599], ["O", 0.2845, 0.6507, 0.749], ["Si", 0.1873, 0.5834, 0.6775], ["O", 0.8172, 0.9419, 0.8744], ["O", 0.8455, 0.3706, 0.8263], ["Si", 0.5711, 0.9296, 0.9409], ["O", 0.8499, 0.3344, 0.9126], ["Sc", 0.3188, 0.3677, 0.7001], ["O", 0.0112, 0.5045, 0.9595], ["O", 0.4912, 0.4726, 0.6605], ["O", 0.2464, 0.8741, 0.8892], ["O", 0.873, 0.2132, 0.749], ["Si", 0.1923, 0.4614, 0.8397], ["Sc", 0.7486, 0.7747, 0.8518], ["Si", 0.0322, 0.0796, 0.6743], ["O", 0.217, 0.3461, 0.9574], ["O", 0.3665, 0.527, 0.9114], ["O", 0.4106, 0.5032, 0.7308], ["Sc", 0.6991, 0.1865, 0.8915], ["O", 0.1806, 0.6978, 0.7001], ["Sc", 0.0352, 0.8057, 0.6846], ["O", 0.2024, 0.4656, 0.804], ["Si", 0.3452, 0.5018, 0.9464], ["O", 0.0732, 0.1572, 0.7711], ["O", 0.3019, 0.4338, 0.858], ["Si", 0.6453, 0.0247, 0.6671], ["Si", 0.8871, 0.2535, 0.832], ["O", 0.0452, 0.489, 0.6569], ["O", 0.5331, 0.7832, 0.7283], ["O", 0.9359, 0.9739, 0.6492], ["Si", 0.3536, 0.023, 0.6666], ["O", 0.6157, 0.8453, 0.9621], ["O", 0.1686, 0.6192, 0.911], ["Si", 0.2086, 0.8902, 0.7745], ["O", 0.343, 0.174, 0.7733], ["O", 0.8001, 0.8478, 0.9263], ["Sc", 0.4328, 0.1326, 0.8117], ["O", 0.5136, 0.9087, 0.8656], ["O", 0.6491, 0.8897, 0.6552], ["Sc", 0.3912, 0.8515, 0.7209], ["O", 0.4497, 0.361, 0.8917], ["O", 0.98, 0.1196, 0.9161], ["O", 0.0363, 0.3345, 0.849], ["O", 0.3254, 0.6635, 0.6577], ["O", 0.6566, 0.3319, 0.8664], ["O", 0.8098, 0.5795, 0.8365], ["O", 0.2416, 0.6298, 0.8445], ["Si", 0.9136, 0.8168, 0.9413], ["O", 0.8957, 0.3911, 0.7119], ["O", 0.9302, 0.6898, 0.6528], ["O", 0.1763, 0.4527, 0.6969]]}, "structure_after_r2scan": {"lattice_angstrom": [[9.567, 5.524, 0.0], [-9.567, 5.524, 0.0], [0.0, 0.0, 45.553]], "sites_fractional": [["Ga", 0.0014, 0.503, 0.6174], ["Ga", 0.1658, 0.8363, 0.6152], ["Ga", 0.9926, 0.997, 0.6119], ["Ga", 0.1606, 0.3201, 0.619], ["Ga", 0.3313, 0.6664, 0.6172], ["Ga", 0.3356, 0.1681, 0.6132], ["Ga", 0.4993, 0.4994, 0.6191], ["Ga", 0.6681, 0.8409, 0.6172], ["Ga", 0.4968, 0.9993, 0.6106], ["Ga", 0.6647, 0.3382, 0.6168], ["Ga", 0.8443, 0.6709, 0.6181], ["Ga", 0.8278, 0.1665, 0.6144], ["N", 0.166, 0.6683, 0.6024], ["N", 0.3319, 1.0, 0.5994], ["N", 0.166, 0.1646, 0.6013], ["N", 0.3285, 0.4943, 0.605], ["N", 0.4959, 0.8294, 0.6013], ["N", 0.5004, 0.3385, 0.6013], ["N", 0.6698, 0.6701, 0.6056], ["N", 0.8267, 0.0028, 0.5994], ["N", 0.6639, 0.1712, 0.601], ["N", 0.8353, 0.4995, 0.6023], ["N", 0.0023, 0.836, 0.6], ["N", 0.0004, 0.3321, 0.6036], ["Ga", 0.1666, 0.6669, 0.5595], ["Ga", 0.3322, 0.9997, 0.5576], ["Ga", 0.1668, 0.1672, 0.5587], ["Ga", 0.3327, 0.4985, 0.5605], ["Ga", 0.4994, 0.8316, 0.5587], ["Ga", 0.501, 0.3349, 0.559], ["Ga", 0.6676, 0.6671, 0.5608], ["Ga", 0.8315, 0.0001, 0.5578], ["Ga", 0.6671, 0.1687, 0.5584], ["Ga", 0.834, 0.5001, 0.5597], ["Ga", 0.0003, 0.8329, 0.5583], ["Ga", 0.0008, 0.3335, 0.5598], ["N", 0.0, 0.5, 0.5449], ["N", 0.1667, 0.8333, 0.5449], ["N", 0.0, 0.0, 0.5449], ["N", 0.1667, 0.3333, 0.5449], ["N", 0.3333, 0.6667, 0.5449], ["N", 0.3333, 0.1667, 0.5449], ["N", 0.5, 0.5, 0.5449], ["N", 0.6667, 0.8333, 0.5449], ["N", 0.5, 0.0, 0.5449], ["N", 0.6667, 0.3333, 0.5449], ["N", 0.8333, 0.6667, 0.5449], ["N", 0.8333, 0.1667, 0.5449], ["Ga", 0.0, 0.5, 0.5019], ["Ga", 0.1667, 0.8333, 0.5019], ["Ga", 0.0, 0.0, 0.5019], ["Ga", 0.1667, 0.3333, 0.5019], ["Ga", 0.3333, 0.6667, 0.5019], ["Ga", 0.3333, 0.1667, 0.5019], ["Ga", 0.5, 0.5, 0.5019], ["Ga", 0.6667, 0.8333, 0.5019], ["Ga", 0.5, 0.0, 0.5019], ["Ga", 0.6667, 0.3333, 0.5019], ["Ga", 0.8333, 0.6667, 0.5019], ["Ga", 0.8333, 0.1667, 0.5019], ["N", 0.1667, 0.6667, 0.4879], ["N", 0.3333, 1.0, 0.4879], ["N", 0.1667, 0.1667, 0.4879], ["N", 0.3333, 0.5, 0.4879], ["N", 0.5, 0.8333, 0.4879], ["N", 0.5, 0.3333, 0.4879], ["N", 0.6667, 0.6667, 0.4879], ["N", 0.8333, 1.0, 0.4879], ["N", 0.6667, 0.1667, 0.4879], ["N", 0.8333, 0.5, 0.4879], ["N", 0.0, 0.8333, 0.4879], ["N", 1.0, 0.3333, 0.4879], ["Ga", 0.1667, 0.6667, 0.4449], ["Ga", 0.3333, 1.0, 0.4449], ["Ga", 0.1667, 0.1667, 0.4449], ["Ga", 0.3333, 0.5, 0.4449], ["Ga", 0.5, 0.8333, 0.4449], ["Ga", 0.5, 0.3333, 0.4449], ["Ga", 0.6667, 0.6667, 0.4449], ["Ga", 0.8333, 1.0, 0.4449], ["Ga", 0.6667, 0.1667, 0.4449], ["Ga", 0.8333, 0.5, 0.4449], ["Ga", 0.0, 0.8333, 0.4449], ["Ga", 1.0, 0.3333, 0.4449], ["N", 0.0, 0.5, 0.4308], ["N", 0.1667, 0.8333, 0.4308], ["N", 0.0, 0.0, 0.4308], ["N", 0.1667, 0.3333, 0.4308], ["N", 0.3333, 0.6667, 0.4308], ["N", 0.3333, 0.1667, 0.4308], ["N", 0.5, 0.5, 0.4308], ["N", 0.6667, 0.8333, 0.4308], ["N", 0.5, 0.0, 0.4308], ["N", 0.6667, 0.3333, 0.4308], ["N", 0.8333, 0.6667, 0.4308], ["N", 0.8333, 0.1667, 0.4308], ["Ga", 0.0, 0.5, 0.3879], ["Ga", 0.1667, 0.8333, 0.3879], ["Ga", 0.0, 0.0, 0.3879], ["Ga", 0.1667, 0.3333, 0.3879], ["Ga", 0.3333, 0.6667, 0.3879], ["Ga", 0.3333, 0.1667, 0.3879], ["Ga", 0.5, 0.5, 0.3879], ["Ga", 0.6667, 0.8333, 0.3879], ["Ga", 0.5, 0.0, 0.3879], ["Ga", 0.6667, 0.3333, 0.3879], ["Ga", 0.8333, 0.6667, 0.3879], ["Ga", 0.8333, 0.1667, 0.3879], ["N", 0.1667, 0.6667, 0.3738], ["N", 0.3333, 1.0, 0.3738], ["N", 0.1667, 0.1667, 0.3738], ["N", 0.3333, 0.5, 0.3738], ["N", 0.5, 0.8333, 0.3738], ["N", 0.5, 0.3333, 0.3738], ["N", 0.6667, 0.6667, 0.3738], ["N", 0.8333, 1.0, 0.3738], ["N", 0.6667, 0.1667, 0.3738], ["N", 0.8333, 0.5, 0.3738], ["N", 0.0, 0.8333, 0.3738], ["N", 1.0, 0.3333, 0.3738], ["H", 0.3333, 1.0, 0.3514], ["H", 0.1667, 0.1667, 0.3514], ["H", 0.3333, 0.5, 0.3514], ["H", 0.5, 0.8333, 0.3514], ["H", 0.6667, 0.6667, 0.3514], ["H", 0.6667, 0.1667, 0.3514], ["H", 0.8333, 0.5, 0.3514], ["H", 0.0, 0.8333, 0.3514], ["H", 1.0, 0.3333, 0.3514], ["Ga", 0.9999, 0.4992, 0.0027], ["Ga", 0.1695, 0.8287, 0.9992], ["Ga", 0.0006, 0.9929, 0.0006], ["Ga", 0.1711, 0.3342, 0.9999], ["Ga", 0.3331, 0.6632, 0.0026], ["Ga", 0.3336, 0.1617, 0.9969], ["Ga", 0.5029, 0.5021, 0.0001], ["Ga", 0.6604, 0.8324, 0.9995], ["Ga", 0.5033, 0.0035, 0.0008], ["Ga", 0.6725, 0.3344, 0.9991], ["Ga", 0.8346, 0.6666, 0.0013], ["Ga", 0.8373, 0.1708, 0.0005], ["N", 0.1671, 0.664, 0.015], ["N", 0.3332, 0.9976, 0.0135], ["N", 0.1672, 0.165, 0.0126], ["N", 0.3345, 0.4981, 0.0153], ["N", 0.4952, 0.8327, 0.0151], ["N", 0.5014, 0.3315, 0.0118], ["N", 0.6676, 0.6697, 0.014], ["N", 0.8338, 0.9989, 0.0126], ["N", 0.6696, 0.1677, 0.0149], ["N", 0.8353, 0.5014, 0.0152], ["N", 0.0058, 0.8312, 0.0148], ["N", 0.0073, 0.336, 0.0149], ["Ga", 0.1667, 0.6669, 0.0576], ["Ga", 0.3331, 0.9997, 0.0564], ["Ga", 0.1672, 0.1667, 0.0562], ["Ga", 0.3332, 0.4993, 0.0576], ["Ga", 0.4995, 0.8337, 0.0575], ["Ga", 0.5001, 0.3326, 0.0558], ["Ga", 0.6666, 0.6673, 0.0568], ["Ga", 0.8332, 0.9998, 0.0563], ["Ga", 0.667, 0.1671, 0.0571], ["Ga", 0.8331, 0.5001, 0.0575], ["Ga", 0.0012, 0.8329, 0.0572], ["Ga", 0.0015, 0.3337, 0.0574], ["N", 0.0, 0.5, 0.0711], ["N", 0.1667, 0.8333, 0.0711], ["N", 0.0, 0.0, 0.0711], ["N", 0.1667, 0.3333, 0.0711], ["N", 0.3333, 0.6667, 0.0711], ["N", 0.3333, 0.1667, 0.0711], ["N", 0.5, 0.5, 0.0711], ["N", 0.6667, 0.8333, 0.0711], ["N", 0.5, 0.0, 0.0711], ["N", 0.6667, 0.3333, 0.0711], ["N", 0.8333, 0.6667, 0.0711], ["N", 0.8333, 0.1667, 0.0711], ["Ga", 0.0, 0.5, 0.114], ["Ga", 0.1667, 0.8333, 0.114], ["Ga", 0.0, 0.0, 0.114], ["Ga", 0.1667, 0.3333, 0.114], ["Ga", 0.3333, 0.6667, 0.114], ["Ga", 0.3333, 0.1667, 0.114], ["Ga", 0.5, 0.5, 0.114], ["Ga", 0.6667, 0.8333, 0.114], ["Ga", 0.5, 0.0, 0.114], ["Ga", 0.6667, 0.3333, 0.114], ["Ga", 0.8333, 0.6667, 0.114], ["Ga", 0.8333, 0.1667, 0.114], ["N", 0.1667, 0.6667, 0.1281], ["N", 0.3333, 1.0, 0.1281], ["N", 0.1667, 0.1667, 0.1281], ["N", 0.3333, 0.5, 0.1281], ["N", 0.5, 0.8333, 0.1281], ["N", 0.5, 0.3333, 0.1281], ["N", 0.6667, 0.6667, 0.1281], ["N", 0.8333, 1.0, 0.1281], ["N", 0.6667, 0.1667, 0.1281], ["N", 0.8333, 0.5, 0.1281], ["N", 0.0, 0.8333, 0.1281], ["N", 1.0, 0.3333, 0.1281], ["Ga", 0.1667, 0.6667, 0.171], ["Ga", 0.3333, 1.0, 0.171], ["Ga", 0.1667, 0.1667, 0.171], ["Ga", 0.3333, 0.5, 0.171], ["Ga", 0.5, 0.8333, 0.171], ["Ga", 0.5, 0.3333, 0.171], ["Ga", 0.6667, 0.6667, 0.171], ["Ga", 0.8333, 1.0, 0.171], ["Ga", 0.6667, 0.1667, 0.171], ["Ga", 0.8333, 0.5, 0.171], ["Ga", 0.0, 0.8333, 0.171], ["Ga", 1.0, 0.3333, 0.171], ["N", 0.0, 0.5, 0.1851], ["N", 0.1667, 0.8333, 0.1851], ["N", 0.0, 0.0, 0.1851], ["N", 0.1667, 0.3333, 0.1851], ["N", 0.3333, 0.6667, 0.1851], ["N", 0.3333, 0.1667, 0.1851], ["N", 0.5, 0.5, 0.1851], ["N", 0.6667, 0.8333, 0.1851], ["N", 0.5, 0.0, 0.1851], ["N", 0.6667, 0.3333, 0.1851], ["N", 0.8333, 0.6667, 0.1851], ["N", 0.8333, 0.1667, 0.1851], ["Ga", 0.0, 0.5, 0.2281], ["Ga", 0.1667, 0.8333, 0.2281], ["Ga", 0.0, 0.0, 0.2281], ["Ga", 0.1667, 0.3333, 0.2281], ["Ga", 0.3333, 0.6667, 0.2281], ["Ga", 0.3333, 0.1667, 0.2281], ["Ga", 0.5, 0.5, 0.2281], ["Ga", 0.6667, 0.8333, 0.2281], ["Ga", 0.5, 0.0, 0.2281], ["Ga", 0.6667, 0.3333, 0.2281], ["Ga", 0.8333, 0.6667, 0.2281], ["Ga", 0.8333, 0.1667, 0.2281], ["N", 0.1667, 0.6667, 0.2421], ["N", 0.3333, 1.0, 0.2421], ["N", 0.1667, 0.1667, 0.2421], ["N", 0.3333, 0.5, 0.2421], ["N", 0.5, 0.8333, 0.2421], ["N", 0.5, 0.3333, 0.2421], ["N", 0.6667, 0.6667, 0.2421], ["N", 0.8333, 1.0, 0.2421], ["N", 0.6667, 0.1667, 0.2421], ["N", 0.8333, 0.5, 0.2421], ["N", 0.0, 0.8333, 0.2421], ["N", 1.0, 0.3333, 0.2421], ["H", 0.3333, 1.0, 0.2645], ["H", 0.1667, 0.1667, 0.2645], ["H", 0.3333, 0.5, 0.2645], ["H", 0.5, 0.8333, 0.2645], ["H", 0.6667, 0.6667, 0.2645], ["H", 0.6667, 0.1667, 0.2645], ["H", 0.8333, 0.5, 0.2645], ["H", 0.0, 0.8333, 0.2645], ["H", 1.0, 0.3333, 0.2645], ["O", 0.9446, 0.6885, 0.7238], ["Si", 0.5933, 0.4294, 0.678], ["O", 0.4996, 0.1565, 0.9034], ["O", 0.9979, 0.7974, 0.9155], ["O", 0.6429, 0.2445, 0.7423], ["O", 0.5627, 0.6284, 0.87], ["O", 0.7495, 0.1285, 0.8522], ["O", 0.8271, 0.8193, 0.7037], ["O", 0.8421, 0.7999, 0.8121], ["O", 0.4785, 0.3168, 0.7008], ["O", 0.4708, 0.6712, 0.7817], ["O", 0.3481, 0.9325, 0.7565], ["O", 0.6515, 0.8679, 0.8245], ["Sc", 0.3438, 0.0014, 0.9283], ["O", 0.8048, 0.9657, 0.7624], ["Si", 0.1047, 0.8945, 0.8893], ["O", 0.1875, 0.0507, 0.9046], ["O", 0.629, 0.0161, 0.7017], ["Si", 0.4254, 0.493, 0.8812], ["O", 0.9355, 0.109, 0.6986], ["O", 0.3059, 0.1236, 0.9576], ["Si", 0.8553, 0.3497, 0.9472], ["O", 0.5381, 0.0334, 0.8133], ["O", 0.4821, 0.5306, 0.9615], ["Si", 0.9121, 0.1266, 0.7727], ["Si", 0.7214, 0.4087, 0.8326], ["Sc", 0.4492, 0.1857, 0.7331], ["O", 0.3807, 0.158, 0.8518], ["O", 0.6673, 0.3725, 0.6561], ["O", 0.8443, 0.6842, 0.962], ["O", 0.701, 0.5489, 0.6998], ["Sc", 0.3247, 0.7578, 0.8827], ["Sc", 0.1447, 0.1472, 0.9355], ["O", 0.6967, 0.0211, 0.918], ["Sc", 0.9842, 0.7533, 0.8217], ["O", 0.52, 0.0283, 0.9601], ["O", 0.7172, 0.6776, 0.7523], ["Si", 0.4257, 0.64, 0.7469], ["O", 0.8924, 0.454, 0.7649], ["Sc", 0.75, 0.9338, 0.7181], ["O", 0.2219, 0.9369, 0.8088], ["Si", 0.8103, 0.3201, 0.7439], ["O", 0.12, 0.9558, 0.7566], ["Sc", 0.6953, 0.7836, 0.785], ["O", 0.8889, 0.1589, 0.8059], ["O", 0.376, 0.0184, 0.7015], ["Si", 0.8271, 0.9878, 0.9089], ["Si", 0.1585, 0.6387, 0.9444], ["O", 0.1892, 0.7879, 0.9592], ["Si", 0.7897, 0.6775, 0.7219], ["O", 0.8696, 0.2256, 0.9625], ["Si", 0.4836, 0.2507, 0.8769], ["O", 0.3585, 0.1587, 0.6527], ["O", 0.0137, 0.9647, 0.9603], ["Si", 0.1879, 0.1281, 0.7573], ["O", 0.7268, 0.3599, 0.961], ["O", 0.239, 0.2072, 0.7264], ["O", 0.0163, 0.8507, 0.8596], ["O", 0.1169, 0.0099, 0.6879], ["Sc", 0.9658, 0.3032, 0.685], ["O", 0.7894, 0.1702, 0.6555], ["O", 0.2843, 0.6089, 0.9607], ["O", 0.2221, 0.8794, 0.6547], ["Si", 0.6038, 0.9763, 0.8371], ["Sc", 0.2829, 0.6611, 0.7959], ["O", 0.589, 0.3377, 0.8117], ["Sc", 0.0406, 0.5902, 0.7402], ["O", 0.1137, 0.719, 0.779], ["O", 0.4239, 0.8504, 0.9219], ["O", 0.5013, 0.0231, 0.653], ["O", 0.1267, 0.2475, 0.6606], ["O", 0.2796, 0.651, 0.7489], ["Si", 0.1853, 0.5849, 0.6775], ["O", 0.8135, 0.9459, 0.8753], ["O", 0.8353, 0.3607, 0.8245], ["Si", 0.5639, 0.9279, 0.9411], ["O", 0.8438, 0.3327, 0.9125], ["Sc", 0.3174, 0.3709, 0.6998], ["O", 0.0077, 0.5048, 0.9592], ["O", 0.4913, 0.4762, 0.6601], ["O", 0.2409, 0.8753, 0.8896], ["O", 0.8662, 0.2097, 0.7506], ["Si", 0.186, 0.4627, 0.8399], ["Sc", 0.7422, 0.78, 0.8522], ["Si", 0.0333, 0.0809, 0.6751], ["O", 0.2119, 0.3463, 0.9577], ["O", 0.3593, 0.5232, 0.9114], ["O", 0.4093, 0.5066, 0.7306], ["Sc", 0.6917, 0.1839, 0.8914], ["O", 0.1776, 0.6991, 0.6999], ["Sc", 0.0384, 0.8042, 0.6848], ["O", 0.195, 0.466, 0.8042], ["Si", 0.3406, 0.5012, 0.9464], ["O", 0.072, 0.1599, 0.7712], ["O", 0.2978, 0.4361, 0.8576], ["Si", 0.6463, 0.0271, 0.667], ["Si", 0.8823, 0.2502, 0.8324], ["O", 0.0431, 0.4901, 0.657], ["O", 0.5299, 0.7862, 0.7292], ["O", 0.9373, 0.98, 0.6494], ["Si", 0.3549, 0.0253, 0.6667], ["O", 0.6062, 0.8411, 0.9622], ["O", 0.165, 0.6194, 0.9108], ["Si", 0.2045, 0.8918, 0.7749], ["O", 0.3412, 0.1782, 0.7728], ["O", 0.7945, 0.8477, 0.9271], ["Sc", 0.4284, 0.1366, 0.8116], ["O", 0.5074, 0.9139, 0.8657], ["O", 0.6478, 0.8923, 0.6545], ["Sc", 0.3889, 0.8539, 0.7214], ["O", 0.4489, 0.3645, 0.8908], ["O", 0.9738, 0.1195, 0.9173], ["O", 0.0306, 0.3368, 0.8496], ["O", 0.3231, 0.6646, 0.6576], ["O", 0.6521, 0.3281, 0.8659], ["O", 0.8143, 0.5759, 0.8369], ["O", 0.2358, 0.6312, 0.8446], ["Si", 0.91, 0.8174, 0.9413], ["O", 0.8963, 0.39, 0.7128], ["O", 0.9303, 0.6917, 0.6529], ["O", 0.1754, 0.4555, 0.6969]]}, "definitions": "The barrier for holes is the channel's valence edge less the insulator's, and that for electrons is the insulator's conduction edge less the channel's. By our own rule, the glass's valence edge passes over one filled level for every 20 anions, which in oxides usually puts it 0.2 to 0.7 eV under the highest, and with nitrogen can put it further. Its conduction edge passes over up to as many empty levels that are spread over fewer than ten atoms.", "run_times": ["r²SCAN and HSE06 on the channel's crystal (4 atoms): 11 s on 16 vCPUs (Intel Xeon).", "melt, quench and vibrations of the glass with PET-MAD, 6 runs (112 atoms): 978 to 3,005 s each on 4 vCPUs (AMD EPYC, Intel Xeon).", "r²SCAN relaxation of the glass in the DFT code, 6 runs (112 atoms): 117 to 459 s each on 16 vCPUs (AMD EPYC).", "levels of the glass in the DFT code, once with HSE06 and twice with dielectric-dependent PBE0, 6 runs (112 atoms): 226 to 379 s each on 16 vCPUs (AMD EPYC, Intel Xeon).", "melt and quench of the insulator on the channel with PET-MAD, 10 runs (289 atoms): 1,068 to 1,931 s each on 16 vCPUs (AMD EPYC, Intel Xeon).", "r²SCAN relaxation of the stack in the DFT code, 10 runs (379 atoms): 428 to 923 s each on 16 vCPUs (AMD EPYC, Intel Xeon)."]}